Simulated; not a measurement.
{"case": "Bi in place of Si at the interface of TiSi(101) on Si(001)", "method": "The results below are calculated by density functional theory, and not measured. Each follows the name of its functional. The learned potential PET-MAD relaxed 196 starting structures. From its lowest, undistorted sites and displacements of the best, r²SCAN in our DFT code (PAW, 500 eV, Gaussian smearing of 0.1 eV) relaxed 20 to 0.02 eV/Å on a shifted 3×3 k-mesh, and gave the listed sites' values on 6×6. The slab has a dipole correction. Its two ends are held, at the distance that PET-MAD's relaxation or else the clean cell gave, unless r²SCAN's stress across it was over 0.3 GPa and so reset that. HSE06, also in our DFT code, ran on the whole cell at r²SCAN's structures. Its value is its difference from r²SCAN on 4×4, added to r²SCAN's. Taking that on 3×3 instead moves the energies and shifts that are given by up to 0.01 eV. For 5 of HSE06's sites our DFT code warned that a state with a gap or unpaired electrons might lie lower, which wasn't pursued. Band edges are the bulk crystal's in the same functional, placed in the cell by the potential at its atoms. For the lower density, only each region's lowest site, and any undistorted rival of a distorted one, were relaxed again by r²SCAN in a wider cell, with spin where they had it and values on 3×3. The meshes leave a change of under about 0.03 eV between the densities unresolved. A site has spin only where a moment is given. Nothing has spin–orbit coupling.", "check_against_measurements": "This method failed its check against measurements: r²SCAN missed 14 segregation and partition energies at silicides and germanides by 0.46 eV (root mean square), against 0.28 eV for guessing zero, though nearly all of those rest on one study each and about half weren't at equilibrium. Its shifts at the lowest site missed 22 measured changes in the effective barrier, mostly at unknown densities of dopant, by 0.26 eV, against 0.29 eV for guessing no change, and had the right sign for only 11 of the 15 that were 0.1 eV or more. No measurement tested the segregation energy from the semiconductor's interior, which site is lowest, the barriers themselves, or any value in HSE06 or at the lower density.", "numerical_checks": "In 24 cases at contacts, r²SCAN single points in VASP came within 0.08 eV of our DFT code's for one segregation energy each and any shift, and a finer k-mesh moved those by up to 0.04 eV. A longer search found no lower site for that energy but for a form of Se in Si that only a dense sheet can take. A slab thinner by a fifth moved four dopants' energies at one contact by up to 0.07 eV from the semiconductor's interior and 0.13 eV from the metal's.", "limits": "This is one ordered interface at 0 K, with one dopant atom in each cell. It has no steps, dislocations, vacancies, clusters or second phases, which can dominate a real sample, and nothing tests whether so much of the dopant would dissolve.", "interface": "Calculated figures here are r²SCAN's, unless another method is named. TiSi (FeB type, space group Pnma, with a = 6.51, b = 3.63 and c = 4.99 Å before straining) is laid with its (101) face on Si(001), and its [0 1 0] direction along the semiconductor's [1 −1 0]. The semiconductor has r²SCAN's own lattice, and the contact is strained to fit it, by +6.0% along that direction and −6.1% across it. This orientation was picked because it fits a small cell, and needn't be the one in which a real film grows. The Si ends in a plane of 4 Si, with 2 bonds between those atoms. The next plane has 4 Si and 2 Ti, and the one over it 4 Si and 2 Ti. The bonds from the semiconductor to the contact, up to 1.2 times the sum of the covalent radii, are 8 Si–Ti of 2.70 to 2.83 Å and 2 Si–Si of 2.55 Å. The slab has 30 Å of the semiconductor under 13 Å of the contact. The contact's far face is held on the strained crystal's sites, and is bare. Hydrogen closes every bond of the semiconductor's far face. The learned potential PET-MAD searched over where each crystal ends and how the two lie, with single atoms of Ti and Si added or removed, and r²SCAN relaxed 10 of its lowest structures. The lowest of those was taken. Short anneals with that potential then found no lower arrangement of the same atoms. The search may have missed a lower structure, and kept only abrupt ones, so any mixing or further reaction of the two crystals is left out. The structure wasn't compared with a measured one.", "definitions": "The segregation energy is that of the cell with Bi on the lowest site found at the interface, less that with it on the lowest found in one side's interior, both in place of Si. It is negative where the dopant prefers the interface, which reaches from about 3.6 Å under the boundary to 4.0 Å over it. The boundary is the height at which Si, below, meets TiSi. The energies in sites count from that lowest site at the interface. Every cell is neutral and has one dopant, so in an interior too the dopants form a sheet. Its carriers can pass to the other side, 1 to 2 nm away, so that reference isn't a bulk crystal's at a set Fermi level. The shift is the doped cell's barrier for electrons less the clean cell's, from the electrostatic potential at the deep atoms of each side, so that it includes any band bending in the first 1 to 2 nm. The barrier for holes changes by as much the other way. A barrier lies between the Fermi level and a band edge of bulk Si, and is negative where the Fermi level is in that band. Bi was also tried in place of Ti or as an interstitial, with DFT only where the potential put that near the lowest. Sites that replace different atoms are compared at the chemical potentials that the crystals Si and TiSi set.", "warnings": ["Some of these results are doubtful; see the notes after them."], "dopant_density_in_1e14_per_cm2": 1.69, "segregation_energy_eV": {"from the interior of Si": {"r2SCAN": -0.78, "HSE06": -0.82}, "from the interior of TiSi": {"r2SCAN": -2.11, "HSE06": -2.14}}, "electron_barrier_shift_eV": {"r2SCAN": -0.31, "HSE06": -0.35}, "lowest_site_at_the_interface": {"relaxed_in": "r2SCAN", "place": "the second atomic layer of Si", "sort": "in place of Si", "height_over_the_boundary_A": -2.0, "neighbours": "4 Si at 2.61 to 2.70 Å", "replaces_atom": 81}, "partition_energy_eV": {"inside TiSi less inside Si": {"r2SCAN": 1.33, "HSE06": 1.32}}, "barriers_eV": {"r2SCAN": {"clean": {"for electrons": 0.44, "for holes": 0.34}, "doped": {"for electrons": 0.13, "for holes": 0.65}}, "HSE06": {"clean": {"for electrons": 0.6, "for holes": 0.56}, "doped": {"for electrons": 0.25, "for holes": 0.91}}}, "at_a_lower_density_in_r2SCAN": {"dopant_density_in_1e14_per_cm2": 0.84, "segregation_energy_eV": {"from the interior of Si": -0.83, "from the interior of TiSi": -2.22}, "electron_barrier_shift_eV": -0.16, "neighbours_at_the_interface": "4 Si at 2.61 to 2.70 Å"}, "sites": [{"relaxed_in": "r2SCAN", "place": "the interior of Si", "sort": "in place of Si", "height_over_the_boundary_A": -15.6, "neighbours": "4 Si at 2.64 Å", "replaces_atom": 44, "counts_as_the_interface": false, "energy_eV": {"r2SCAN": 0.78, "HSE06": 0.82}, "raises_the_upper_ends_levels_against_the_lowers_by_eV": {"r2SCAN": 0.5}}, {"relaxed_in": "r2SCAN", "place": "the seventh atomic layer of Si", "sort": "in place of Si", "height_over_the_boundary_A": -8.8, "neighbours": "4 Si at 2.63 to 2.64 Å", "replaces_atom": 49, "counts_as_the_interface": false, "energy_eV": {"r2SCAN": 0.69}, "raises_the_upper_ends_levels_against_the_lowers_by_eV": {"r2SCAN": 0.45}}, {"relaxed_in": "r2SCAN", "place": "the third atomic layer of Si", "sort": "in place of Si", "height_over_the_boundary_A": -3.3, "neighbours": "4 Si at 2.61 to 2.63 Å", "replaces_atom": 80, "counts_as_the_interface": true, "energy_eV": {"r2SCAN": 0.4, "HSE06": 0.38}, "electron_barrier_shift_eV": {"r2SCAN": -0.46, "HSE06": -0.59}}, {"relaxed_in": "r2SCAN", "place": "the second atomic layer of Si", "sort": "in place of Si", "height_over_the_boundary_A": -2.2, "neighbours": "4 Si at 2.61 to 2.76 Å and 1 Ti at 2.86 Å", "replaces_atom": 87, "counts_as_the_interface": true, "energy_eV": {"r2SCAN": 0.3}, "electron_barrier_shift_eV": {"r2SCAN": -0.35}}, {"relaxed_in": "r2SCAN", "place": "the second atomic layer of Si", "sort": "in place of Si", "height_over_the_boundary_A": -2.0, "neighbours": "4 Si at 2.61 to 2.70 Å", "replaces_atom": 81, "counts_as_the_interface": true, "energy_eV": {"r2SCAN": 0.0, "HSE06": 0.0}, "electron_barrier_shift_eV": {"r2SCAN": -0.31, "HSE06": -0.35}}, {"relaxed_in": "r2SCAN", "place": "the first atomic layer of Si", "sort": "in place of Si", "height_over_the_boundary_A": -1.2, "neighbours": "3 Si at 2.71 to 2.84 Å and 2 Ti at 2.91 Å", "replaces_atom": 82, "counts_as_the_interface": true, "energy_eV": {"r2SCAN": 0.3}, "electron_barrier_shift_eV": {"r2SCAN": -0.14}}, {"relaxed_in": "r2SCAN", "place": "the first atomic layer of TiSi", "sort": "in place of Si", "height_over_the_boundary_A": 0.1, "neighbours": "4 Si at 2.68 to 3.04 Å and 4 Ti at 2.83 to 3.26 Å", "replaces_atom": 106, "moved_off_that_site_A": 0.5, "counts_as_the_interface": true, "energy_eV": {"r2SCAN": 0.05, "HSE06": -0.03}, "electron_barrier_shift_eV": {"r2SCAN": -0.1, "HSE06": -0.12}}, {"relaxed_in": "r2SCAN", "place": "the interior of TiSi", "sort": "in place of Si", "height_over_the_boundary_A": 8.4, "neighbours": "7 Ti at 2.66 to 2.97 Å and 2 Si at 2.72 Å", "replaces_atom": 132, "counts_as_the_interface": false, "energy_eV": {"r2SCAN": 2.11, "HSE06": 2.14}}, {"relaxed_in": "r2SCAN", "place": "the interior of TiSi", "sort": "in place of Si", "height_over_the_boundary_A": 8.8, "neighbours": "7 Ti at 2.59 to 2.84 Å and 2 Si at 2.68 to 2.69 Å", "replaces_atom": 133, "counts_as_the_interface": false, "energy_eV": {"r2SCAN": 2.16}}], "change_in_an_electrons_potential_energy": {"about": "In r²SCAN, with the dopant on that lowest site: the median over the other atoms in slices of 4 Å, against the deep atoms of Si.", "height_over_the_boundary_A": [-30, -27, -22, -18, -14, -10, -6, -2, 2, 6, 10, 13], "eV": [0.0, 0.0, 0.0, 0.0, 0.0, 0.0, -0.03, 0.06, 0.26, 0.3, 0.31, 0.31]}, "structures": {"about": "Cartesian positions in Å, both relaxed in r²SCAN. The doped one has the lowest site at the interface, and began from PET-MAD's relaxed structure. Atoms count from 1.", "cell": [[7.6993, 0.0, 0.0], [0.0, 7.6993, 0.0], [0.0, 0.0, 58.937]], "boundary_z": 38.38, "held_atoms": [1, 2, 9, 10, 17, 18, 25, 26, 33, 34, 35, 36, 37, 38, 39, 40, 143, 144, 146, 147, 148, 149, 154, 155, 157, 158, 159, 160], "clean": ["Si 3.558 3.859 7.873", "Si 3.905 5.785 9.158", "Si 5.826 1.935 10.518", "Si 5.789 3.859 11.877", "Si 0.015 0.010 13.238", "Si 0.017 1.935 14.599", "Si 1.942 5.784 15.960", "Si 1.942 0.009 17.321", "Si 3.558 0.010 7.871", "Si 3.905 1.934 9.159", "Si 5.826 5.784 10.518", "Si 5.789 0.010 11.878", "Si 0.015 3.859 13.238", "Si 0.017 5.784 14.599", "Si 1.942 1.934 15.960", "Si 1.942 3.859 17.322", "Si 7.407 3.860 7.876", "Si 0.057 5.785 9.161", "Si 1.977 1.935 10.519", "Si 1.940 3.860 11.879", "Si 3.865 0.010 13.239", "Si 3.867 1.935 14.600", "Si 5.792 5.784 15.960", "Si 5.792 0.009 17.321", "Si 7.407 0.011 7.877", "Si 0.057 1.935 9.160", "Si 1.977 5.784 10.519", "Si 1.940 0.010 11.879", "Si 3.865 3.859 13.239", "Si 3.867 5.784 14.600", "Si 5.792 1.934 15.960", "Si 5.792 3.859 17.322", "H 2.086 3.859 7.664", "H 4.129 3.859 6.501", "H 2.086 0.010 7.659", "H 4.132 0.010 6.502", "H 0.270 3.860 6.501", "H 5.933 3.861 7.679", "H 5.932 0.012 7.684", "H 0.266 0.010 6.500", "Si 3.867 3.859 18.683", "Si 3.867 5.784 20.044", "Si 5.792 1.933 21.404", "Si 5.792 3.858 22.764", "Si 0.018 0.009 24.129", "Si 0.018 1.936 25.489", "Si 1.943 5.779 26.847", "Si 1.943 0.006 28.202", "Si 3.868 3.860 29.581", "Si 3.867 0.009 18.682", "Si 3.867 1.933 20.043", "Si 5.792 5.784 21.405", "Si 5.792 0.009 22.767", "Si 0.018 3.857 24.124", "Si 0.018 5.780 25.487", "Si 1.943 1.936 26.850", "Si 1.943 3.859 28.217", "Si 3.868 0.005 29.560", "Si 0.018 3.859 18.683", "Si 0.018 5.784 20.044", "Si 1.942 1.933 21.404", "Si 1.942 3.858 22.764", "Si 3.867 0.009 24.129", "Si 3.867 1.936 25.489", "Si 5.792 5.779 26.847", "Si 5.792 0.006 28.202", "Si 0.018 3.860 29.581", "Si 0.018 0.009 18.682", "Si 0.018 1.933 20.043", "Si 1.942 5.784 21.405", "Si 1.942 0.009 22.767", "Si 3.867 3.857 24.124", "Si 3.867 5.780 25.487", "Si 5.792 1.936 26.850", "Si 5.792 3.859 28.217", "Si 0.018 0.005 29.560", "Si 3.868 5.793 30.936", "Si 5.792 1.918 32.286", "Si 5.792 3.852 33.621", "Si 0.018 0.026 35.060", "Si 0.018 1.956 36.416", "Si 1.943 4.908 37.554", "Si 3.868 1.921 30.927", "Si 5.792 5.797 32.298", "Si 5.792 0.013 33.684", "Si 0.018 3.820 34.972", "Si 0.018 5.747 36.340", "Si 1.943 2.476 37.736", "Si 0.018 5.793 30.936", "Si 1.943 1.918 32.286", "Si 1.943 3.851 33.621", "Si 3.868 0.026 35.060", "Si 3.868 1.956 36.416", "Si 5.793 4.908 37.555", "Si 0.018 1.921 30.927", "Si 1.943 5.797 32.299", "Si 1.943 0.013 33.684", "Si 3.868 3.820 34.972", "Si 3.868 5.747 36.341", "Si 5.792 2.475 37.736", "Ti 0.018 6.099 39.031", "Ti 1.943 6.933 41.613", "Ti 1.943 2.291 40.561", "Si 0.018 0.567 40.462", "Si 1.943 4.845 40.227", "Si 1.943 0.226 38.945", "Si 0.018 3.559 39.370", "Ti 0.018 1.436 42.909", "Ti 1.943 5.262 44.535", "Ti 0.018 4.492 41.888", "Si 0.018 3.557 44.438", "Si 1.943 0.146 44.112", "Si 1.943 3.149 42.990", "Si 0.018 6.550 43.343", "Ti 3.868 6.099 39.031", "Ti 5.792 6.933 41.613", "Ti 5.793 2.291 40.560", "Si 3.868 0.567 40.462", "Si 5.793 4.845 40.227", "Si 5.792 0.225 38.945", "Si 3.868 3.559 39.371", "Ti 3.868 1.436 42.909", "Ti 5.793 5.262 44.535", "Ti 3.867 4.492 41.888", "Si 3.868 3.557 44.438", "Si 5.793 0.146 44.111", "Si 5.793 3.149 42.990", "Si 3.868 6.550 43.343", "Ti 1.943 2.208 45.552", "Ti 0.018 4.408 46.861", "Ti 0.018 7.451 45.845", "Si 1.943 6.110 46.969", "Si 0.018 1.820 47.286", "Ti 5.792 2.208 45.552", "Ti 3.868 4.408 46.861", "Ti 3.868 7.451 45.845", "Si 5.793 6.110 46.969", "Si 3.868 1.820 47.286", "Ti 1.943 5.149 49.510", "Ti 1.943 0.538 48.501", "Si 0.018 6.525 48.433", "Si 1.943 3.115 48.041", "Ti 0.018 7.388 50.852", "Ti 1.943 3.520 52.437", "Ti 0.018 2.761 49.760", "Si 0.018 1.816 52.369", "Si 1.943 6.098 52.033", "Si 1.943 1.393 50.919", "Si 0.018 4.810 51.255", "Ti 5.793 5.149 49.510", "Ti 5.793 0.538 48.501", "Si 3.868 6.525 48.433", "Si 5.793 3.115 48.040", "Ti 3.868 7.388 50.852", "Ti 5.793 3.520 52.437", "Ti 3.868 2.761 49.760", "Si 3.868 1.816 52.369", "Si 5.793 6.098 52.033", "Si 5.793 1.393 50.919", "Si 3.868 4.810 51.255"], "doped": ["Si 3.558 3.859 7.680", "Si 3.905 5.785 8.966", "Si 5.826 1.931 10.327", "Si 5.789 3.855 11.687", "Si 0.015 0.002 13.049", "Si 0.017 1.926 14.410", "Si 1.942 5.772 15.773", "Si 1.941 -0.003 17.135", "Si 3.558 0.010 7.679", "Si 3.905 1.934 8.966", "Si 5.826 5.781 10.327", "Si 5.789 0.005 11.688", "Si 0.015 3.852 13.049", "Si 0.017 5.775 14.411", "Si 1.942 1.923 15.773", "Si 1.941 3.846 17.136", "Si 7.407 3.860 7.683", "Si 0.057 5.785 8.968", "Si 1.977 1.931 10.328", "Si 1.940 3.855 11.688", "Si 3.865 0.002 13.050", "Si 3.867 1.926 14.412", "Si 5.792 5.772 15.773", "Si 5.792 -0.003 17.135", "Si 7.407 0.011 7.684", "Si 0.057 1.935 8.968", "Si 1.977 5.781 10.328", "Si 1.940 0.005 11.688", "Si 3.865 3.852 13.050", "Si 3.867 5.776 14.412", "Si 5.792 1.922 15.773", "Si 5.792 3.846 17.136", "H 2.086 3.859 7.472", "H 4.129 3.859 6.309", "H 2.086 0.010 7.467", "H 4.132 0.010 6.309", "H 0.270 3.860 6.308", "H 5.933 3.861 7.487", "H 5.932 0.012 7.492", "H 0.266 0.010 6.308", "Si 3.867 3.842 18.497", "Si 3.867 5.767 19.858", "Si 5.791 1.913 21.223", "Si 5.790 3.838 22.584", "Si 0.017 -0.019 23.945", "Si 0.017 1.908 25.300", "Si 1.939 5.752 26.676", "Si 1.936 -0.017 28.030", "Si 3.867 3.808 29.384", "Si 3.867 -0.007 18.496", "Si 3.867 1.916 19.860", "Si 5.790 5.763 21.221", "Si 5.790 -0.014 22.586", "Si 0.017 3.835 23.942", "Si 0.017 5.755 25.309", "Si 1.934 1.906 26.668", "Si 1.933 3.824 28.039", "Si 3.867 -0.018 29.377", "Si 0.017 3.843 18.499", "Si 0.017 5.767 19.861", "Si 1.942 1.913 21.223", "Si 1.943 3.838 22.584", "Si 3.867 -0.016 23.952", "Si 3.867 1.911 25.314", "Si 5.794 5.751 26.676", "Si 5.798 -0.018 28.029", "Si 0.017 3.830 29.421", "Si 0.017 -0.007 18.498", "Si 0.017 1.917 19.861", "Si 1.943 5.763 21.221", "Si 1.944 -0.014 22.586", "Si 3.867 3.835 23.949", "Si 3.867 5.756 25.315", "Si 5.799 1.906 26.668", "Si 5.800 3.824 28.038", "Si 0.017 -0.022 29.403", "Si 3.867 5.746 30.710", "Si 5.786 1.890 32.137", "Si 5.757 3.833 33.471", "Si 0.018 -0.247 34.734", "Bi 0.017 1.792 36.359", "Si 1.948 4.946 37.505", "Si 3.867 1.889 30.763", "Si 5.753 5.750 32.105", "Si 5.732 -0.044 33.500", "Si 0.018 3.882 34.753", "Si 0.018 5.678 36.254", "Si 2.124 2.560 37.855", "Si 0.017 5.764 30.783", "Si 1.948 1.890 32.137", "Si 1.978 3.833 33.471", "Si 3.867 0.012 34.980", "Si 3.867 1.960 36.354", "Si 5.788 4.945 37.504", "Si 0.017 1.894 30.778", "Si 1.981 5.750 32.105", "Si 2.002 -0.044 33.500", "Si 3.868 3.817 34.889", "Si 3.867 5.741 36.268", "Si 5.610 2.559 37.855", "Ti 0.018 6.129 38.984", "Ti 1.938 6.958 41.609", "Ti 1.939 2.316 40.548", "Si 0.018 0.588 40.449", "Si 1.929 4.886 40.219", "Si 1.955 0.245 38.949", "Si 0.018 3.590 39.357", "Ti 0.018 1.448 42.907", "Ti 1.941 5.277 44.525", "Ti 0.018 4.511 41.887", "Si 0.018 3.571 44.438", "Si 1.943 0.160 44.109", "Si 1.943 3.164 42.989", "Si 0.018 6.566 43.343", "Ti 3.868 6.129 38.998", "Ti 5.798 6.958 41.609", "Ti 5.796 2.316 40.548", "Si 3.868 0.580 40.476", "Si 5.807 4.886 40.219", "Si 5.781 0.245 38.948", "Si 3.868 3.597 39.394", "Ti 3.868 1.450 42.915", "Ti 5.794 5.277 44.525", "Ti 3.868 4.507 41.872", "Si 3.868 3.575 44.437", "Si 5.792 0.160 44.109", "Si 5.793 3.163 42.989", "Si 3.868 6.564 43.338", "Ti 1.944 2.223 45.544", "Ti 0.018 4.416 46.862", "Ti 0.018 7.460 45.843", "Si 1.943 6.117 46.962", "Si 0.018 1.829 47.283", "Ti 5.791 2.223 45.544", "Ti 3.868 4.416 46.861", "Ti 3.868 7.459 45.843", "Si 5.793 6.117 46.962", "Si 3.868 1.828 47.283", "Ti 1.943 5.154 49.508", "Ti 1.943 0.544 48.497", "Si 0.018 6.531 48.433", "Si 1.943 3.121 48.038", "Ti 0.018 7.388 50.852", "Ti 1.943 3.520 52.437", "Ti 0.018 2.761 49.759", "Si 0.018 1.816 52.369", "Si 1.943 6.098 52.034", "Si 1.943 1.393 50.920", "Si 0.018 4.810 51.255", "Ti 5.793 5.154 49.508", "Ti 5.793 0.544 48.497", "Si 3.868 6.531 48.432", "Si 5.792 3.121 48.038", "Ti 3.868 7.388 50.852", "Ti 5.793 3.520 52.437", "Ti 3.868 2.761 49.759", "Si 3.868 1.816 52.369", "Si 5.793 6.098 52.034", "Si 5.793 1.393 50.920", "Si 3.868 4.810 51.255"]}, "notes_on_the_results": {"warnings": ["In r²SCAN a site in the first atomic layer of TiSi is only 0.05 eV over the interface's lowest and gives a shift of −0.10 eV, so the shift hangs on which is taken.", "On some of the other sites r²SCAN's Fermi level reaches a band edge, which limits their shifts."]}, "run_times": ["r²SCAN relaxation in our DFT code, 26 runs (160 to 320 atoms): 175 to 650 s each on 16 vCPUs (AMD EPYC).", "search of the dopant's sites with the learned potential PET-MAD (160 atoms): 442 s on 16 vCPUs (Intel Xeon).", "r²SCAN single point in our DFT code, 29 runs (160 to 320 atoms): 102 to 620 s each on 16 vCPUs (AMD EPYC, Intel Xeon).", "HSE06 single point in our DFT code, 12 runs (160 atoms): 298 to 1,218 s each on 32 vCPUs (AMD EPYC, Intel Xeon).", "r²SCAN band edges of a bulk crystal in our DFT code, 2 runs (2 atoms): 5 s each on 16 vCPUs (AMD EPYC).", "HSE06 band edges of a bulk crystal in our DFT code (2 atoms): 7 s on 16 vCPUs (AMD EPYC)."]}